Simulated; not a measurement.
{"formula": "Sc3Ir2Pd", "space_group": "P4/mmm", "property": "orbital make-up of the electronic states", "method": {"name": "r²SCAN, with Löwdin's projections of the states", "program": "our DFT code", "known_error": "In our tests on 61 crystals, our DFT code and VASP agreed within 0.05 eV on a centre and 1 point on a share nine times in ten, but another choice of orbitals often changes a share by 10 to 60% of itself, and typically moves a centre by 0.1 eV, or by 0.3 for an early metal's d and 0.7 for a metal's p."}, "notes": ["Our DFT code projects the states on free atoms' orbitals, made orthogonal by Löwdin's method, and our own script averages over energy, so counts and shares are approximate.", "A shell's centre is the mean energy of the middle 80% of its filled states, over all its element's atoms, and its marks are the means around their 10% and 90% points. Its count includes its share of the bonds, so a formally empty shell has one too.", "Energies are from the Fermi level, and states are counted down to −12 eV, or −17 for Sc 3d. A shell may have gaps between its marks, so its centre is a mean and needn't be a level. Weight in a distant band can pull a mark far out, and the centre too.", "Densities of states are of both spins, and are converged to about 5%, except beside narrow peaks and in dips. Those at the Fermi level are averaged over about 0.1 eV, so beside a steep edge they take in its tail.", "The rest of the states lies in shells that aren't named, such as most elements' outer s, or in no orbital, as between the atoms. Most metals' empty p shells aren't projected on, so their neighbours' counts and shares take in part of that weight.", "The d shell of Sc is wide enough to take in part of the neighbours' states, so its weight in the filled states and at the Fermi level can be too high.", "These states are calculated without spin–orbit coupling, which would split Ir 5d."], "structure": {"cell": {"a": 3.162, "c": 10.203}, "sites": [["Sc", "1a", 0, 0, 0], ["Sc", "2g", 0, 0, 0.3254], ["Ir", "2h", 0.5, 0.5, 0.1655], ["Pd", "1d", 0.5, 0.5, 0.5]], "relaxed_in": "r²SCAN", "starting_structure": "a calculated one from the Alexandria database"}, "values": {"filled_shells": {"Sc 3d": {"electrons_per_atom": 1.8, "centre_eV": -2.95, "lower_mark_eV": -4.8, "upper_mark_eV": -0.7}, "Ir 5d": {"electrons_per_atom": 8.1, "centre_eV": -3.19, "lower_mark_eV": -4.6, "upper_mark_eV": -1.9}, "Pd 4d": {"electrons_per_atom": 9.3, "centre_eV": -3.7, "lower_mark_eV": -4.6, "upper_mark_eV": -2.5}}, "states_at_the_fermi_level_per_eV_per_atom": 0.35, "mean_states_per_eV_per_atom_in_ranges_from_the_fermi_level": {"−1.5 to 0 eV": 0.35, "−0.3 to 0 eV": 0.29, "0 to 0.3 eV": 0.46, "0 to 1.5 eV": 0.83}, "shares_at_the_fermi_level_percent": {"Sc 3d": 40, "Ir 5d": 19, "Pd 4d": 8, "the rest": 33}, "states_at_the_fermi_level_per_eV_per_atom_of_its_element": {"Sc 3d": 0.28, "Ir 5d": 0.2, "Pd 4d": 0.17}}, "ground_state": {"method": "r²SCAN", "program": "our DFT code", "energy_above_hull_meV_per_atom": 7, "magnetic_order": "none"}, "notes_on_the_results": {"notes": ["Within 1.5 eV of the Fermi level the density of states, per eV and atom and averaged over about 0.1 eV, is highest (1.38) at +1.35 eV. Within 1.5 eV of the Fermi level it is lowest (0.27) at −0.30 eV."]}, "run_times": {"this_property": ["Our DFT code, r²SCAN single point with density of states (6 atoms, 484 k-points, 3,087-point k-mesh for the density of states): 33 s on 4 vCPUs (AMD EPYC)."]}}